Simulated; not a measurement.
{"formula": "C6H18Cl2N6Pt", "space_group": "P2_1/c", "property": "orbital make-up of the electronic states", "method": {"name": "r²SCAN+rVV10, with Löwdin's projections of the states", "program": "our DFT code", "known_error": "In our tests on 61 crystals, our DFT code and VASP agreed within 0.05 eV on a centre and 1 point on a share nine times in ten, but another choice of orbitals often changes a share by 10 to 60% of itself, and typically moves a centre by 0.1 eV, or by 0.3 for an early metal's d and 0.7 for a metal's p."}, "notes": ["Our DFT code projects the states on free atoms' orbitals, made orthogonal by Löwdin's method, and our own script averages over energy, so counts and shares are approximate.", "A shell's centre is the mean energy of the middle 80% of its filled states, over all its element's atoms, and its marks are the means around their 10% and 90% points. Its count includes its share of the bonds, so a formally empty shell has one too.", "What a shell has below the lowest energy that is counted, as in the 2s bands of N, O and F, is left out, so its count can be short.", "Energies are from the valence-band top, and states are counted down to −12 eV. A shell may have gaps between its marks, so its centre is a mean and needn't be a level. Weight in a distant band can pull a mark far out, and the centre too.", "The shares of the highest filled and the lowest empty state are means over any states that are degenerate with them. Those within 0.3 eV can differ, since a flatter band nearby can outweigh that state.", "The rest of the states lies in shells that aren't named, such as most elements' outer s, or in no orbital, as between the atoms. Most metals' empty p shells aren't projected on, so their neighbours' counts and shares take in part of that weight.", "These states are calculated without spin–orbit coupling, which would split Pt 5d.", "The remaining notes are on the crystal's structure and ground state.", "In a crystal of molecules, the gap in r²SCAN+rVV10 was typically 35 to 45% narrower than by G₀W₀ in our tests."], "values": {"filled_shells": {"Pt 5d": {"electrons_per_atom": 8.5, "centre_eV": -1.93, "lower_mark_eV": -5.5, "upper_mark_eV": -0.3}, "C 2p": {"electrons_per_atom": 2.7, "centre_eV": -6.2, "lower_mark_eV": -9.0, "upper_mark_eV": -4.4}, "N 2p": {"electrons_per_atom": 3.7, "centre_eV": -5.43, "lower_mark_eV": -9.9, "upper_mark_eV": -1.1}, "H 1s": {"electrons_per_atom": 0.6, "centre_eV": -6.5, "lower_mark_eV": -9.9, "upper_mark_eV": -3.5}, "Cl 3p": {"electrons_per_atom": 5.5, "centre_eV": -2.85, "lower_mark_eV": -5.0, "upper_mark_eV": -1.0}}, "shares_within_0.3_eV_of_the_valence_band_top_percent": {"N 2p": 45, "Pt 5d": 41, "Cl 3p": 5, "H 1s": 4, "C 2p": 3, "the rest": 2}, "shares_within_0.3_eV_of_the_conduction_band_bottom_percent": {"Pt 5d": 43, "Cl 3p": 27, "N 2p": 9, "H 1s": 2, "C 2p": 1, "the rest": 17}, "shares_of_the_highest_filled_state_percent": {"N 2p": 45, "Pt 5d": 40, "Cl 3p": 6, "H 1s": 4, "C 2p": 3, "the rest": 2}, "shares_of_the_lowest_empty_state_percent": {"Pt 5d": 40, "Cl 3p": 26, "N 2p": 9, "H 1s": 5, "C 2p": 1, "the rest": 19}}, "structure": {"cell": {"a": 8.263, "b": 5.868, "c": 12.956, "beta": 105.84}, "sites": [["Pt", "2a", 0, 0, 0], ["C", "4e", 0.1918, 0.1512, 0.2201], ["C", "4e", 0.3347, 0.2357, 0.4065], ["C", "4e", 0.3989, 0.0427, 0.7579], ["N", "4e", 0.1172, 0.5246, 0.7575], ["N", "4e", 0.15, 0.1944, 0.1165], ["N", "4e", 0.3042, 0.2214, 0.7925], ["H", "4e", 0.0459, 0.6279, 0.7006], ["H", "4e", 0.1653, 0.5919, 0.8316], ["H", "4e", 0.1817, 0.1484, 0.596], ["H", "4e", 0.2162, 0.2137, 0.4272], ["H", "4e", 0.3271, 0.6156, 0.2391], ["H", "4e", 0.3975, 0.1171, 0.9505], ["H", "4e", 0.4132, 0.0846, 0.4319], ["H", "4e", 0.4346, 0.0957, 0.6863], ["H", "4e", 0.5135, 0.0128, 0.822], ["Cl", "4e", 0.2154, 0.7432, 0.0126]], "relaxed_in": "r²SCAN+rVV10", "starting_structure": "a measured one from the Crystallography Open Database"}, "ground_state": {"method": "r²SCAN+rVV10", "program": "our DFT code", "energy_above_hull_meV_per_atom": 145, "magnetic_order": "none"}, "run_times": {"this_property": ["Our DFT code, r²SCAN+rVV10 single point with density of states (66 atoms, 60 k-points, 350-point k-mesh for the density of states): 72 s on 16 vCPUs (AMD EPYC)."]}}